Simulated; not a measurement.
{"formula": "Zr2WO4(PO4)2", "space_group": "Pbcn", "property": "point defect", "of": {"defect": "Co on Zr's site"}, "method": {"name": "HSE06 supercell at one k-point, with the atoms held where r²SCAN left them after a search in PBEsol, and corrected for its size", "program": "VASP 6.6.1, with our DFT code for the band gap and the permittivities, and pydefect 0.10.1 for the correction", "known_error": "Twelve levels of V to Ni in five semiconductors, none an oxide or halide, lay 0.2 eV too near the valence band on average and up to 0.75."}, "notes": ["Charges from +3 to −3 were calculated, in a supercell of 68 atoms whose images lie 9.2 Å apart. There, at one mean-value k-point, away from Γ, VASP relaxed 35 defect structures with PBEsol, and then, with r²SCAN, the best at each charge that the defect held. A relaxation stops, often at its first step in the second functional, once it is predicted to gain under 4 meV more in the first or 8 meV in the second, and that gain is counted. One that runs out of steps may have up to 50 meV left. The size correction (after Kumagai and Oba) uses a static permittivity of 8.0 to 9.4 by axis.", "Only the nearest neighbours are listed, so longer bonds may be left out.", "The remaining notes are on the crystal's structure and ground state.", "In a wide-gap oxide of Ti, V, Nb, Ta, Mo or W, the gap in r²SCAN is typically 0 to 15% below the measured edge of absorption, by our tests."], "caution": "Some of these results are doubtful; see the notes after them.", "values": {"host_band_gap_eV": 5.28, "stable_charges": [1, 0, -1, -2, -3], "further_charges_may_be_stable": true, "transition_levels": [{"charges": "+1/0", "above_valence_band_eV": 0.52, "below_conduction_band_eV": 4.75}, {"charges": "0/-1", "above_valence_band_eV": 0.76, "below_conduction_band_eV": 4.52}, {"charges": "-1/-2", "above_valence_band_eV": 2.92, "below_conduction_band_eV": 2.36}, {"charges": "-2/-3", "above_valence_band_eV": 5.12, "below_conduction_band_eV": 0.15}]}, "structure": {"cell": {"a": 12.385, "b": 9.23, "c": 9.407}, "sites": [["Zr", "8d", 0.1307, 0.226, 0.0479], ["W", "4c", 0, 0.5384, 0.25], ["P", "8d", 0.1433, 0.1169, 0.3947], ["O", "8d", 0.0279, 0.1698, 0.4168], ["O", "8d", 0.0701, 0.3503, 0.8727], ["O", "8d", 0.0939, 0.4263, 0.1602], ["O", "8d", 0.1517, 0.0449, 0.9289], ["O", "8d", 0.1764, 0.1412, 0.239], ["O", "8d", 0.2192, 0.2008, 0.4935]], "relaxed_in": "r²SCAN", "starting_structure": "a calculated one from the Materials Project"}, "ground_state": {"method": "r²SCAN", "program": "our DFT code", "energy_above_hull_meV_per_atom": 5, "magnetic_order": "none"}, "notes_on_the_results": {"notes": ["VASP then ran HSE06 on six of the defect's structures and on the perfect cell, with the atoms held. Those are the states that were stable in r²SCAN or might become so, with any other spin that lay lowest in PBEsol but that neither of the two could hold, and the hybrid hasn't tested any other charge. The valence-band top is the perfect cell's highest level, moved by r²SCAN's step from its k-point to the true top, and the gap of 5.3 eV is HSE06's by our DFT code. These values leave out spin–orbit coupling, which narrows the ground state's gap by 0.02 eV.", "As the Fermi level rises through the gap, the defect's charge goes from +1 to 0, then −1, then −2, then −3. (+1/0) lies 0.52 eV above the valence-band top and 4.75 eV below the conduction-band bottom. (0/−1) lies 0.76 eV above the valence-band top and 4.52 eV below the conduction-band bottom. (−1/−2) lies 2.92 eV above the valence-band top and 2.36 eV below the conduction-band bottom. (−2/−3) lies 5.12 eV above the valence-band top and 0.15 eV below the conduction-band bottom.", "Counting from the valence-band top, the study from r²SCAN's energies, in the same gap, has (+1/0) at 0.67 eV; (0/−1) at 1.70 eV; (−1/−2) at 3.35 eV.", "At a charge of −1, with four unpaired electrons and 83% of the atoms' spin on one Co, it has 6 O at 1.92 to 2.12 Å, where Zr had 6 O at 2.03 to 2.18 Å. At a charge of −2, with three unpaired electrons and 94% of the atoms' spin on one Co, it has 6 O at 2.04 to 2.13 Å, where Zr had 6 O at 2.03 to 2.18 Å. At a charge of 0, with five unpaired electrons and 69% of the atoms' spin on one Co, it has 6 O at 1.89 to 2.15 Å, where Zr had 6 O at 2.03 to 2.18 Å. At a charge of −3, with four unpaired electrons and 71% of the atoms' spin on one Co, it has 6 O at 2.02 to 2.14 Å, where Zr had 6 O at 2.03 to 2.18 Å. At a charge of +1, with four unpaired electrons and 58% of the atoms' spin on one Co, it has 6 O at 1.86 to 2.07 Å, where Zr had 6 O at 2.03 to 2.18 Å.", "At a charge of +3 the run of a structure that isn't among the stable ones in r²SCAN didn't finish soundly, and is left out.", "At a charge of +1, HSE06 leaves a force of 1.7 eV/Å, net of any in the perfect cell, on an atom, so that state might gain up to some tenths of an eV by relaxing.", "Where Co has a partly filled d or f shell, its levels are less sure, since its structures and spins come from semilocal functionals, and a hybrid too can misplace such a shell. At a charge of +3 a state with four unpaired electrons lay lowest in PBEsol, but had some of its charge in a band. So the one that was kept, with no unpaired electrons, may be an excited state, and that charge more stable than it seems. That near the conduction-band bottom, and at so high a charge, (−2/−3) may not lie in the gap at all, given the error of the correction for the cell's size.", "In the study in r²SCAN, the last hole at a charge of +1 is bound hardly more deeply, if at all, than one that traps itself in the perfect crystal, which gains 0.88 eV with its self-interaction avoided. So it may belong or pass to the host, and that charge may not be stable. In the study in r²SCAN, the last electron at a charge of −3 is bound hardly more deeply, if at all, than one that traps itself in the perfect crystal, which gains 0.84 eV with its self-interaction avoided. So it may belong or pass to the host, and that charge may not be stable. In such a compound of W, HSE06's gap may be too wide as well as too narrow, and the levels' depths err with it."]}, "run_times": {"this_property": ["Our DFT code, HSE06 single point with band energies (68 atoms, 4 k-points, bands at 3 k-points): 6.5 min on 32 vCPUs (AMD EPYC).", "Our DFT code, r²SCAN single point with band energies (68 atoms, 24 k-points, bands at 4 k-points): 24 s on 16 vCPUs (AMD EPYC).", "Our DFT code, r²SCAN DFPT Γ-point phonons, permittivity and Born charges with their ground state (68 atoms, 8 k-points, further k-points of its own for the field's response): 4.9 min on 16 vCPUs (AMD EPYC).", "pydefect, finite-size charge corrections, 44 runs: 2 to 4 s each on 4 vCPUs, summing to 1.8 min.", "Its runs, timed or not, include those on the perfect crystal, and the semilocal search for the defect's structures."]}}